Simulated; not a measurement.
{"formula": "Cs2InBi2", "space_group": "C2/m", "property": "optical response and colour of a metal", "method": {"name": "r²SCAN+rVV10", "program": "dft", "known_error": "In our tests on 21 metals, its reflectance near 633 nm missed the measured one by 4 percentage points in the median, but by 19 to 28 in copper, TiN and AuAl₂, and in an earlier test by 38 in VN."}, "notes": ["The spectrum is that of independent particles, without local fields or spin–orbit coupling. The free electrons' damping isn't calculated, but taken as 0.1 eV. The transitions between bands are smeared by 0.1 eV, and their lifetimes, which would smooth peaks and dips, are left out.", "A reflectance is a flat surface's at normal incidence, and the colour is that of its mirror reflection in daylight. They and ε are means over polarisations. The film is free-standing and has that mean ε, and the sunlight is AM1.5G. The sphere is far smaller than the wavelength, and a value for a range is a mean over photon energy.", "The lowest plasmon is taken as the first energy at which ε₁ rises through zero with an ε₂ under 2, or under 5 if that zero is sharp. The strongest peak of energy loss can lie far higher. Over 8 eV ε₁ often grazes zero, so the plasmon can be many eV wide, and another zero could have counted. Its energy hasn't been tested against measurement."], "values": {"unscreened_plasma_energy_of_free_electrons_eV": 0.93, "least_unscreened_plasma_energy_over_polarisations_eV": 0.6, "polarisation_of_plasmon_and_onset": "in the direction in which the crystal conducts best", "lowest_plasmon_eV": 8.85, "interband_onset_eV": null, "reflectance_percent": {"450 nm": 37, "550 nm": 35, "633 nm": 35, "650 nm": 36}, "permittivity_at_633_nm": {"ε1": 7.4, "ε2": 9.5}, "interband_ε2": {"0.5 eV": 6.5, "0.75 eV": 5.0, "1 eV": 5.1, "1.25 eV": 7.2, "1.5 eV": 8.1, "2 eV": 9.1, "3 eV": 11, "5 eV": 5.1}, "colour_CIELAB": {"L*": 66, "a*": -1, "b*": -3, "C*": 3}, "sunlight_absorbed_by_an_opaque_piece_percent": 65, "daylight_through_a_10_nm_film_percent": 41, "width_of_hyperbolic_range_eV": 0.0, "absorption_of_a_small_sphere_in_water_um2_per_um3": {"400 to 700 nm": 12, "700 to 1350 nm": 3.8}, "mean_interband_ε2_from_800_to_2500_nm": 6.2}, "structure": {"cell": {"a": 14.656, "b": 5.268, "c": 12.678, "beta": 119.81}, "sites": [["Cs", "4i", 0.0095, 0, 0.1637], ["Cs", "4i", 0.1864, 0, 0.5955], ["In", "4i", 0.2995, 0, 0.146], ["Bi", "4i", 0.3288, 0, 0.9279], ["Bi", "4i", 0.4938, 0, 0.6181]], "relaxed_in": "r²SCAN+rVV10", "starting_structure": "a calculated one from the Alexandria database"}, "ground_state": {"method": "r²SCAN+rVV10", "program": "dft", "energy_above_hull_meV_per_atom": 53, "magnetic_order": "none"}, "notes_on_the_results": {"notes": ["The free electrons' plasma energy is 0.93 eV (1.3 along b, 0.7 at 9° from c and 0.6 nearly perpendicular to the bc plane). The plasmon is given for light polarised in the direction in which the crystal conducts best. That polarisation's ε₁ first rises through zero at 0.40 eV, but with an ε₂ of 14 that is too damped to count as a plasmon. The lowest zero that is sharp, or has little loss, is the plasmon at 8.85 eV.", "Up to 8 eV, the mean ε₂ of the transitions between bands has local peaks of 11 at 1.8 eV and 11 at 3.0 eV. For light polarised in the direction in which the crystal conducts best, the ε₂ of the transitions between bands is already over 1 at 0.3 eV, the lowest energy that is looked at, so no onset is given. A clear window, in which it stays under 1 just above the plasmon, is looked for only where the plasmon lies under 5 eV.", "At 633 nm, by axis, ε is 5.5 + 12i at 54° from a, 6.8 + 8.2i along b and 9.9 + 8.2i at 24° from c. Depending on the polarisation, the reflectance runs from 28 to 44%, a contrast of 16 points.", "The absorption of a small sphere of it in water has no strong, clear peak between 0.5 and 5 eV, but rises to 98 μm² per μm³ by 5 eV. The sphere's plasmon needs ε₁ near −3.5 and a small ε₂.", "From 3.09 eV to 4.11 eV, ε₁ is negative for one polarisation and positive for another, and that is the widest of several such stretches. But to count as hyperbolic it has to be larger in size than ε₂ in both, and no such range is 0.05 eV wide. Within that stretch it comes nearest at 3.74 eV, where ε is −3.9 + 9.1i at 46° from c and 5.4 + 13i at 16° from a.", "The remaining notes are on the crystal's structure and ground state.", "Spin–orbit coupling takes the ground state's density of states at the Fermi level from 0.30 to 0.16 per eV per atom."]}, "run_times": {"this_property": ["r²SCAN+rVV10 single point with independent-particle optics (10 atoms, 160 k-points, 80-point k-mesh for the optics, 173 bands, k·p interpolation between the k-points): 86 s on 16 vCPUs (Intel Xeon)."]}}